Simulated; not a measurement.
{"formula": "SrMg14NiO16", "space_group": "Pmmm", "property": "effective masses", "method": {"name": "r²SCAN+U without spin–orbit coupling or phonons, as the bare bands' conductivity masses, averaged over each edge's carriers at 300 K", "program": "The DFT code and BoltzTraP2 26.3.1"}, "notes": ["A carrier's mass is the harmonic mean over directions.", "The distance to the next band is the least at one k-point, among the states within 0.1 eV of the edge.", "The moments are held in their order, which a real crystal may have lost at 300 K. Another order, even of nearly the same energy, can halve or double a heavy mass.", "Values are capped at 50 mₑ. A heavier mass is only rough, and the interpolation's noise can make it far too light.", "The calculated cell is nearly 32 copies of a smaller one. That folds the bands, so the next band can be the same one, brought from another wavevector.", "These masses can depend strongly on the U, and with the same U two codes differed by a quarter in one of our tests. Real carriers in such a crystal may hop as small polarons, which are left out.", "The remaining notes are on the crystal's structure and ground state.", "In our tests on oxides of divalent Mn or Ni, the gap in r²SCAN with a U was mostly too narrow, by up to 1.8 eV.", "r²SCAN+U can choose the wrong magnetic order, or give one to a crystal that really has none."], "caution": "Some of these results are doubtful; see the notes after them.", "values": {"electron_mass_mₑ": "over 50", "electron_masses_by_direction_mₑ": {"along a": 21, "along c": "over 50", "along b": "over 50"}, "electron_density_of_states_mass_mₑ": 17, "effective_density_of_conduction_states_at_300_K_per_cm3": 1.8e+21, "distance_to_the_next_conduction_band_of_its_spin_eV": 0.18, "hole_mass_mₑ": 0.77, "hole_masses_by_direction_mₑ": {"along a": 0.26, "along c": "over 50", "along b": "over 50"}, "hole_density_of_states_mass_mₑ": 5.3, "effective_density_of_valence_states_at_300_K_per_cm3": 3.1e+20, "distance_to_the_next_valence_band_of_its_spin_eV": 0.29}, "structure": {"cell": {"a": 4.338, "b": 8.54, "c": 8.552}, "sites": [["Sr", "1a", 0, 0, 0], ["Mg", "1c", 0, 0, 0.5], ["Mg", "1g", 0, 0.5, 0.5], ["Mg", "2o", 0.5, 0.2604, 0], ["Mg", "2p", 0.5, 0.2517, 0.5], ["Mg", "2s", 0.5, 0, 0.2595], ["Mg", "2t", 0.5, 0.5, 0.2499], ["Mg", "4u", 0, 0.2561, 0.2553], ["Ni", "1e", 0, 0.5, 0], ["O", "1b", 0.5, 0, 0], ["O", "1d", 0.5, 0, 0.5], ["O", "1f", 0.5, 0.5, 0], ["O", "1h", 0.5, 0.5, 0.5], ["O", "2m", 0, 0.2709, 0], ["O", "2n", 0, 0.2547, 0.5], ["O", "2q", 0, 0, 0.2719], ["O", "2r", 0, 0.5, 0.2557], ["O", "4v", 0.5, 0.2505, 0.2497]], "relaxed_in": "r²SCAN+U (U = 2.4 eV on Ni)", "starting_structure": "a calculated one from the Materials Project"}, "ground_state": {"method": "r²SCAN+U", "program": "dft", "energy_above_hull_meV_per_atom": 98, "magnetic_order": "antiferromagnetic"}, "notes_on_the_results": {"notes": ["Electrons: 21.3 mₑ along a, 300 along c and 2800 along b, with a harmonic mean of 59. Their density-of-states mass, with all bands and valleys, is 17.1 mₑ. At the edge's own wavevector, the next band of its spin lies 0.47 eV higher. Among the states within 0.1 eV of the edge, that vertical distance falls to about 0.18 eV.", "Holes: 0.26 mₑ along a, 4800 along c and over 23000 along b, with a harmonic mean of 0.77. Their density-of-states mass, with all bands and valleys, is 5.30 mₑ. At the edge's own wavevector, the next band of its spin lies 0.49 eV lower. Among the states within 0.1 eV of the edge, that vertical distance falls to about 0.29 eV."], "on_the_method": {"known_error": "We have no test on magnets or on bands as narrow as its electrons', whose masses depend strongly on the functional and the U, and whose real carriers often hop as small polarons."}}, "run_times": {"this_property": ["r²SCAN+U single point with band energies, 11 runs (64 atoms, 81 k-points, spin-polarised): from 57 s (bands at 24 k-points) to 3.9 min (bands at 160 k-points) on 16 vCPUs, summing to 29 min.", "BoltzTraP2, band interpolation and Boltzmann transport (64 atoms, 8 bands, 629 irreducible k-points): 11 s on 4 vCPUs (AMD EPYC).", "Together these used 7.9 vCPU-hours."]}}